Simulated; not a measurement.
{"material": "amorphous Sb₁₀Se₆₉Te₂₁", "nominal_atomic_percent": {"Sb": 10.0, "Se": 69.0, "Te": 21.0}, "how_its_cells_were_made": "A learned potential (a NEP) cooled 6 melts of about 100 atoms (starting temperature 1200 K) at 0.7 K/ps, under 0.3 GPa, and another, PET-MAD, annealed them. VASP, in r²SCAN+rVV10 without spin, then relaxed each glass's atoms and volume at 0 K. The melts were cooled under a load, which was chosen to bring six trial glasses near their measured densities. So fast a quench leaves more disorder than a real glass has, and the composition may really crystallise or unmix.", "cell": "Number 2 of 6. One cell's values scatter about the glass's.", "atoms_in_the_cell": {"Sb": 10, "Se": 69, "Te": 21}, "structure": {"method": "A learned potential's quench, last relaxed in r²SCAN+rVV10 by our DFT code.", "cubic_cell_side_angstrom": 14.731, "positions_angstrom": {"Sb": [[3.42, 6.74, 6.75], [12.79, 13.52, 8.86], [4.09, 5.46, 3.1], [10.93, 9.46, 13.55], [9.79, 0.07, 10.71], [11.05, 12.65, 0.98], [7.27, 13.4, 7.04], [13.9, 9.03, 3.18], [7.91, 8.32, 1.11], [10.09, 3.38, 7.93]], "Se": [[6.58, 4.56, 3.28], [0.69, 13.8, 8.87], [4.22, 0.69, 6.67], [12.58, 6.72, 3.04], [1.28, 13.4, 11.97], [1.94, 10.06, 6.53], [7.97, 3.31, 9.59], [4.9, 9.97, 8.62], [13.17, 3.02, 14.27], [6.05, 6.48, 0.7], [5.21, 7.81, 5.12], [9.81, 0.37, 8.09], [6.31, 10.3, 0.56], [9.04, 3.22, 5.5], [5.04, 6.09, 8.6], [13.09, 1.1, 0.76], [7.68, 1.98, 1.01], [4.21, 13.17, 2.33], [11.83, 9.59, 9.25], [8.79, 0.84, 14.04], [14.68, 4.18, 6.35], [3.08, 11.39, 8.2], [0.13, 2.75, 10.39], [0.67, 5.98, 11.97], [13.41, 10.68, 10.66], [9.14, 12.24, 10.55], [5.37, 1.83, 8.41], [8.49, 9.69, 7.75], [9.35, 11.95, 7.65], [13.29, 12.87, 2.41], [5.86, 11.52, 5.79], [12.56, 12.18, 13.66], [0.24, 5.63, 8.15], [0.22, 0.64, 5.23], [10.6, 8.1, 10.61], [3.5, 4.41, 5.49], [12.36, 4.14, 5.91], [0.62, 8.3, 12.58], [4.67, 1.38, 13.78], [12.55, 7.46, 14.18], [1.23, 13.32, 14.33], [2.21, 5.12, 13.5], [13.54, 12.18, 6.05], [2.34, 0.93, 4.29], [10.62, 10.1, 1.39], [8.7, 7.33, 4.53], [5.29, 7.18, 13.22], [4.08, 10.34, 12.35], [9.72, 6.1, 7.96], [4.5, 1.59, 11.48], [4.34, 5.2, 12.45], [14.34, 4.69, 0.9], [11.31, 1.42, 2.41], [10.11, 4.71, 12.59], [12.33, 14.62, 11.17], [7.47, 10.68, 4.3], [12.63, 1.12, 7.65], [8.88, 12.02, 12.96], [11.15, 6.6, 1.14], [2.16, 14.38, 2.29], [3.31, 3.42, 1.64], [11.15, 2.94, 11.51], [0.72, 9.49, 10.54], [6.13, 3.17, 14.43], [8.8, 7.86, 13.46], [0.36, 7.53, 4.95], [5.6, 1.24, 4.83], [10.15, 12.77, 4.2], [1.27, 7.76, 1.83]], "Te": [[7.06, 13.72, 13.5], [3.69, 12.64, 11.44], [3.72, 10.81, 3.27], [2.7, 9.61, 0.9], [7.24, 12.11, 2.14], [0.93, 3.39, 2.58], [8.15, 14.44, 4.53], [13.72, 8.04, 7.09], [3.99, 8.44, 10.49], [10.91, 6.6, 5.71], [6.53, 3.81, 5.74], [1.18, 11.64, 4.69], [8.12, 5.35, 11.0], [12.15, 10.08, 5.68], [0.47, 1.53, 7.95], [12.17, 14.38, 4.17], [12.94, 4.3, 10.0], [0.01, 11.12, 0.0], [6.24, 0.09, 10.16], [8.19, 9.04, 10.17], [7.14, 6.83, 6.62]]}}, "density": {"method": "The volume that VASP's r²SCAN+rVV10 gave after the learned potential's quench.", "known_error": "It was about 4% under the measured density in 32 chalcogenide glasses and films.", "g_per_cm3": 4.86}, "thermal_conductivity": {"method": "Calculated by the harmonic theory of Allen and Feldman, in r²SCAN+rVV10 without spin, by our plane-wave PAW DFT code. That relaxed the cell's atoms again at its volume, to 0.003 eV/Å, and found its force constants by perturbation theory, at 300 eV and Γ. They were interpolated to 4×4×4 wavevectors. The long-ranged forces of the Born charges are left out in this cell, where the filled and empty levels at that k-point, which may be a defect's, lie within 0.5 eV, and the levels there are smeared by 0.05 eV. A mode's diffusivity sums its couplings to the others by the heat flux, and we gave that sum's delta function a Gaussian's standard deviation of 0.31 meV, which is four spacings of the lower half of the modes. The modes have Bose–Einstein statistics, and the structure is frozen at every temperature. Anharmonicity, the long free paths of sound waves, any electrons' heat and a film's interfaces are left out.", "known_error": "It usually reads low, and it failed its check on changes. For about 35 chalcogenide glasses and films at room temperature, it gave a median of about 0.75 of the measured value, and 0.6 to 1.15 for eight in ten. Most bulk selenides read about 0.7, as did Ge₂Sb₂Te₅, the best-measured film, while one laboratory's films and two Te-rich glasses mostly read high. It followed the changes among bulk Ge–Ga–Se glasses, but among like tellurides it did worse than assuming none. Other temperatures are unchecked, and many such glasses soften or crystallise below 600 K.", "at_300_k_w_per_m_k": 0.136, "along_x_y_and_z_at_300_k_w_per_m_k": [0.139, 0.133, 0.136], "by_temperature_w_per_m_k": {"100 K": 0.127, "150 K": 0.132, "200 K": 0.134, "250 K": 0.135, "300 K": 0.136, "400 K": 0.136, "500 K": 0.137, "600 K": 0.137}}, "run_times": ["r²SCAN+rVV10 relaxation, perturbation theory and Allen–Feldman sums in our DFT code (100 atoms): 1,317 s on 16 vCPUs (AMD EPYC)."]}